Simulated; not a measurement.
{"formula": "Ca2PtAu3Sn4", "space_group": "P-4m2", "property": "Mössbauer parameters", "of": {"nucleus": "197Au"}, "method": {"name": "r²SCAN", "program": "dft", "known_error": "Those of linear gold(I) were 11 to 38% too small, and those of square-planar gold(III) up to 1.9 mm/s off, most of all where the measured one is near zero."}, "notes": ["Spin–orbit coupling is left out, which can move the gradients at and beside Pt, Au and Sn. In our tests it moved some heavy elements' by next to nothing, and Bi's in Bi₂Se₃ by over half.", "The line was fitted to shifts from −1.47 to +2.45 mm/s, so one outside that range may be further off."], "caution": "Some of these results are doubtful; see the notes after them.", "values": {"sites": {"Au1": {"isomer_shift_mm_per_s": null, "quadrupole_splitting_mm_per_s": -0.22, "Vzz_1e21_V_per_m2": -2.12, "asymmetry": 0, "Vzz_axis": "along c"}, "Au2": {"isomer_shift_mm_per_s": null, "quadrupole_splitting_mm_per_s": -0.8, "Vzz_1e21_V_per_m2": -7.52, "asymmetry": 0.11, "Vzz_axis": "along c (towards a neighbouring Sn)"}}}, "structure": {"cell": {"a": 4.577, "c": 11.375}, "sites": [["Ca", "2g", 0, 0.5, 0.2283], ["Pt", "1a", 0, 0, 0], ["Au", "1b", 0.5, 0.5, 0], ["Au", "2g", 0, 0.5, 0.6433], ["Sn", "1c", 0.5, 0.5, 0.5], ["Sn", "1d", 0, 0, 0.5], ["Sn", "2g", 0, 0.5, 0.8749]], "relaxed_in": "r²SCAN", "starting_structure": "a calculated one from the Alexandria database"}, "ground_state": {"method": "r²SCAN", "program": "dft", "energy_above_hull_meV_per_atom": 86, "magnetic_order": "none"}, "notes_on_the_results": {"notes": ["The parameters are for atoms at rest. Velocities are for the γ ray of 77.3 keV. The splitting has the sign of eQVzz, for the ground level's tabulated quadrupole moment Q of +547 mb (Stone, IAEA, INDC(NDS)-0833, 2021). A site's number counts its element's sites in the structure's order.", "At Au1 the isomer shift comes out as +2.51 mm/s.", "At Au1, a coarser mesh of k-points changes the quadrupole splitting by 0.02 mm/s.", "At Au2 the isomer shift comes out as +3.47 mm/s.", "At Au2, a coarser mesh of k-points changes the quadrupole splitting by 0.08 mm/s.", "By Löwdin's projections in the DFT code, Au1's d orbitals hold 9.64 electrons, and dxy + dx²−y² − (dxz + dyz)/2 − dz² is +0.01, with z along the axis of Vzz; Au2's d orbitals hold 9.64 electrons, and dxy + dx²−y² − (dxz + dyz)/2 − dz² is +0.01, with z along the axis of Vzz. These counts move charge from anions to cations, so they compare only between sites with like neighbours, and to about 0.03 electron. A positive imbalance makes Vzz more positive, but uneven p orbitals, which aren't counted, often outweigh it.", "The isomer shift is against a source in Pt, from the density at the nucleus by a straight line that is fitted to the measured shifts of 12 sites. It misses those by nearly a fifth of their range, so the shift isn't given as a value."]}, "run_times": {"this_property": ["r²SCAN single point with electric field gradients (10 atoms, 1,620 k-points): 3.1 min on 4 vCPUs (Intel Xeon).", "r²SCAN single point with electric field gradients on a coarser k-mesh as a check (10 atoms, 768 k-points): 75 s on 4 vCPUs (Intel Xeon).", "r²SCAN single point (10 atoms, 384 k-points): 53 s on 4 vCPUs (Intel Xeon).", "Together these used 21 vCPU-minutes."]}}